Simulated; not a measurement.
{"material": "amorphous Si₉₁N₉ at 2.351 g/cm³", "nominal_atomic_percent": {"N": 9.0, "Si": 91.0}, "how_its_cells_were_made": "Learned potentials (NEPs) cooled 6 melts of about 100 atoms (starting temperature 2500 to 2900 K) at 4.5 to 320 K/ps, at the stated density. Of several coolings of each, the amorphous one of lowest energy was annealed by the learned potential PET-MAD. The amorphous ones were 5 from NEP89 and 1 from the NEP fitted to PBEsol. VASP, in r²SCAN+rVV10 without spin, then relaxed each glass's atoms at 0 K. Springs hindered gas molecules from forming while it was hot. The density is an input. So fast a quench leaves far more dangling bonds than a real film has, and the composition may really crystallise or unmix.", "cell": "Number 4 of 6. One cell's values scatter about the glass's.", "atoms_in_the_cell": {"N": 8, "Si": 90}, "structure": {"method": "A learned potential's quench, last relaxed in r²SCAN+rVV10 by our DFT code.", "cubic_cell_side_angstrom": 12.308, "positions_angstrom": {"N": [[2.03, 1.46, 3.1], [2.94, 2.73, 0.58], [11.5, 9.21, 8.18], [10.47, 8.02, 3.46], [2.99, 11.9, 7.77], [1.88, 1.33, 5.82], [8.68, 2.09, 6.93], [0.54, 1.13, 1.23]], "Si": [[0.36, 3.64, 9.71], [7.73, 9.6, 11.73], [2.08, 12.02, 11.21], [5.07, 11.77, 0.21], [2.91, 10.03, 4.22], [4.62, 7.72, 10.37], [8.67, 0.37, 7.31], [3.96, 2.67, 8.21], [6.84, 11.11, 1.74], [9.54, 1.3, 3.1], [3.78, 7.81, 3.95], [8.7, 4.51, 4.39], [11.79, 0.07, 9.51], [10.71, 4.19, 0.86], [6.28, 0.24, 10.57], [7.68, 1.49, 12.13], [5.05, 2.23, 10.26], [1.36, 9.17, 5.73], [5.75, 6.33, 3.33], [9.81, 5.12, 7.58], [11.29, 7.08, 10.65], [1.46, 5.79, 7.61], [2.77, 8.19, 11.68], [5.06, 4.18, 2.71], [0.23, 4.18, 2.35], [11.33, 0.38, 4.3], [9.06, 3.45, 2.34], [8.85, 0.0, 1.26], [7.65, 6.56, 4.68], [5.62, 4.32, 11.31], [10.65, 5.23, 5.43], [4.55, 5.57, 9.64], [6.97, 7.82, 10.51], [7.34, 9.85, 7.3], [9.94, 6.3, 0.16], [0.27, 10.21, 9.18], [9.17, 2.34, 10.42], [11.27, 2.75, 11.4], [0.75, 6.44, 2.18], [9.63, 2.89, 8.16], [5.57, 5.68, 7.46], [4.29, 11.92, 4.69], [2.98, 1.55, 4.5], [11.08, 7.68, 1.83], [2.47, 10.94, 9.12], [7.81, 6.32, 7.07], [11.27, 7.49, 4.94], [9.49, 0.19, 9.51], [0.19, 1.83, 5.75], [3.18, 10.33, 0.37], [4.16, 7.9, 1.58], [10.68, 11.29, 0.18], [6.58, 11.93, 8.16], [6.85, 2.67, 1.94], [4.34, 7.31, 6.21], [7.45, 5.95, 11.88], [0.86, 0.21, 2.68], [2.41, 7.88, 7.39], [7.37, 1.39, 3.92], [5.4, 3.55, 6.53], [3.61, 1.42, 11.9], [12.23, 0.67, 11.97], [10.24, 8.69, 9.31], [11.4, 9.42, 6.44], [8.76, 8.38, 3.67], [3.85, 4.27, 0.69], [2.62, 6.33, 0.8], [6.48, 11.58, 3.99], [8.11, 10.19, 5.07], [1.63, 2.41, 1.7], [0.55, 8.78, 11.14], [5.16, 9.33, 6.95], [6.36, 7.15, 1.28], [2.31, 1.17, 7.5], [10.04, 11.31, 5.74], [7.7, 8.97, 1.64], [9.53, 10.48, 10.65], [0.05, 3.89, 4.68], [3.82, 9.1, 8.8], [7.58, 2.83, 5.75], [11.73, 5.61, 8.86], [12.11, 9.58, 0.96], [3.9, 3.68, 4.72], [1.44, 7.1, 4.33], [4.5, 11.55, 6.95], [2.6, 4.39, 9.1], [1.92, 5.05, 5.39], [1.71, 10.41, 2.2], [8.16, 8.1, 8.5], [0.09, 1.86, 8.15]]}}, "density": {"method": "It's an input.", "g_per_cm3": 2.35}, "pressure": {"method": "The static pressure at that density, in r²SCAN+rVV10 by our DFT code.", "known_error": "It was within 1.5 GPa of VASP's in 19 films. It depends on the quench, and isn't a prediction of a deposited film's stress.", "gpa": 0.2}, "thermal_conductivity": {"method": "Calculated by the harmonic theory of Allen and Feldman, in r²SCAN+rVV10 without spin, by our plane-wave PAW DFT code. That relaxed the cell's atoms again at its volume, to 0.003 eV/Å, and found its force constants by perturbation theory, at 500 eV and the k-point (¼, ¼, ¼). They were interpolated to 4×4×4 wavevectors. The long-ranged forces of the Born charges are left out in this cell, where the filled and empty levels at that k-point, which may be a defect's, lie within 0.5 eV, and the levels there are smeared by 0.05 eV. A mode's diffusivity sums its couplings to the others by the heat flux, and we gave that sum's delta function a Gaussian's standard deviation of 1.2 meV, which is four spacings of the lower half of the modes. The modes have Bose–Einstein statistics, and the structure is frozen at every temperature. Anharmonicity, the long free paths of sound waves, any electrons' heat and a film's interfaces are left out.", "known_error": "It failed its check, and can read far too low. For 17 films of silicon nitride, silicon and carbon at room temperature, it gave a median 0.7 of the measured value, and 0.4 to 1.0 for eight in ten. It told them apart no better than one constant does. Hydrogenated silicon came out at a third of the measured value, and a bulk diamond-like carbon at under a tenth. Three carbon films read 0.8 to 1.5 at room temperature, and 0.4 to 0.9 at 100 K.", "cautions": ["Some of these results are doubtful; see the notes after them."], "at_300_k_w_per_m_k": 0.761, "along_x_y_and_z_at_300_k_w_per_m_k": [0.769, 0.717, 0.797], "by_temperature_w_per_m_k": {"100 K": 0.449, "150 K": 0.596, "200 K": 0.68, "250 K": 0.73, "300 K": 0.761, "400 K": 0.795, "500 K": 0.812, "600 K": 0.822}, "notes_on_the_results": {"cautions": ["In this cell, halving or doubling the Gaussian changes the value at 100 K by 13%."]}}, "run_times": ["r²SCAN+rVV10 relaxation, perturbation theory and Allen–Feldman sums in our DFT code (98 atoms): 628 s on 16 vCPUs (AMD EPYC)."]}